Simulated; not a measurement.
{"material": "Pm-3m Ti₃InN(100) on Fm-3m Cu(100)", "family": "joints between two conductors", "design": {"substrate": "Cu", "film": "Ti3InN", "fit": 1}, "method": "One abrupt interface between two stoichiometric slabs in vacuum, at 0 K, with the film strained to the substrate. Indices are on the axes of each space group's standard setting. Each crystal was relaxed beforehand in r²SCAN+rVV10 in VASP. The learned potential PET-MAD ranked its faces and endings, and with D3 chose the arrangement, and but for magnetic metals and some other magnets set the film's thinning and inner displacements and each slab's far face, which DFT holds as they are. r²SCAN+rVV10 in our DFT code (PAW, 480 eV, dipole correction) relaxed up to 6 Å on each side of the interface, and the same atoms of each slab alone, for up to three pairs of endings. The values are those of the pair with the highest work of separation less the cost of its two cuts, which is the potential's less what the bare slabs gain in DFT.", "check_against_measurements": {"summary": "The works were compared with published values for 30 pairs. The 6 pairs of solid elements, whose values rest on estimated surface energies, were 0.27 J/m² off (root mean square), but the 24 of a metal on a carbide, nitride or boride, mostly measured as liquid drops and then raised by 28% (the median by which the solid metals' calculated surface energies exceed their liquids' measured surface tensions), were 1.3 J/m² too high on average, and their differences hardly beat predicting none (1.15 against 1.26 J/m²). The work functions of 41 faces, nearly all of elements, were 0.31 eV off, and 0.11 eV too low on average. Works between other compounds, and the distance, are unchecked. About a fifth of the library was added after this comparison: most of its magnets, ordered alloys and semimetals, every crystal of over 24 atoms, and those with Pr, Nd or a noble gas.", "properties": {"work of separation": {"bar": "missed, with an error in a change of 1.18 J/m², against a bar of 0.45 and 1.44 for predicting no change", "least_change_taken_as_resolved": "1.45 J/m²"}, "contact potential": {"bar": "missed, with an error in a change of 0.41 eV, against a bar of 0.30 and 0.82 for predicting no change", "least_change_taken_as_resolved": "0.45 eV"}}}, "warnings": ["Nothing tests how far the two crystals would react in time, or whether this interface could be grown. Other faces, endings or oxygen contents can give very different values."], "substrate": {"formula": "Cu", "space_group": "Fm-3m", "lattice_lengths_A": [3.569, 3.569, 3.569], "face": "(100)", "cells_in_the_ending": 1, "outer_planes_before_relaxing": "Cu, Cu at 1.8 Å", "bare_work_function_eV": 4.6}, "film": {"formula": "Ti3InN", "space_group": "Pm-3m", "lattice_lengths_A": [4.179, 4.179, 4.179], "face": "(100)", "cells_in_the_ending": 1, "outer_planes_before_relaxing": "Ti₂N, TiIn at 2.1 Å", "on_the_relaxed_bare_face": "each element's outermost atom lies at a depth of 0.0 Å for N, 0.2 Å for Ti and 2.4 Å for In", "note": "The lattice lengths are the unstrained crystal's, and the bare levels the strained film's.", "bare_work_function_eV": 3.61}, "fit": "2 cells of Ti₃InN(100) on 5 of Cu(100), with [01-1] along [01-3], in 31.9 Å² and 65 atoms; the film is strained by −4.5% and −4.5% in the plane and +5.5% along its normal", "values": {"work_of_separation_J_per_m2": 3.41, "shortest_distance_across_A": 2.11, "contact_potential_eV": -0.99}, "standard_errors": {}, "definitions": {"work_of_separation_J_per_m2": "The energy to part the interface into two relaxed slabs, with the film still strained.", "shortest_distance_across_A": "The shortest distance between an atom of the substrate and one of the film.", "contact_potential_eV": "The film's work function less the substrate's, on the bare faces that join."}, "search": ["the learned potential PET-MAD, with D3's dispersion, relaxed 32 placings of 2 pairs of endings, and has a work of separation of 3.88 J/m² for this one", "Ti₃InN ends, before relaxing and in one cell of its face, in Ti₂N, TiIn at 2.1 Å"], "other_endings": ["in the same DFT with Ti₃InN ending in TiIn, Ti₂N at 2.1 Å, which ranks 0.63 J/m² behind: contact potential −0.21 eV and work of separation 2.76 J/m², with a bare work function of 4.39 eV for Ti₃InN and In–Cu nearest across (its joined cell's furthest atom, of Ti, moved 0.27 Å)"], "bonding": "shortest distance across 2.11 Å (N–Cu, the film's atom first); contacts within 1.17 times their covalent radii and 0.7 Å of both atoms' shortest: N–Cu 3.1 per nm² at 2.11 Å, Ti–Cu 37.7 per nm² at 2.60–3.10 Å", "structure": {"cell_A": [[2.524, 5.048, 0.0], [-5.048, 2.524, 0.0], [0.0, 0.0, 38.4]], "symbols": "Cu Cu Cu Cu Cu Cu Cu Cu Cu Cu Cu Cu Cu Cu Cu Cu Cu Cu Cu Cu Cu Cu Cu Cu Cu Cu Cu Cu Cu Cu Cu Cu Cu Cu Cu Ti In Ti Ti N Ti In Ti Ti N Ti In Ti Ti N Ti In Ti Ti N Ti In Ti Ti N Ti In Ti Ti N", "substrate_atoms": 35, "positions_from_the_learned_potential_A": [[-2.52, 2.52, 7.21], [-1.26, 3.78, 8.93], [-2.52, 2.52, 10.71], [-1.26, 3.79, 12.46], [-2.53, 2.51, 14.22], [-1.29, 3.79, 15.96], [-2.57, 2.52, 17.71], [-2.52, 5.05, 7.21], [-1.26, 6.31, 8.93], [-2.52, 5.05, 10.71], [-1.26, 6.31, 12.46], [-2.52, 5.05, 14.18], [-1.27, 6.28, 15.96], [-2.52, 5.05, 17.83], [-2.52, 7.57, 7.21], [-3.79, 3.78, 8.93], [-5.05, 2.52, 10.71], [-3.79, 3.79, 12.46], [-5.04, 2.53, 14.22], [-3.78, 3.82, 15.96], [-5.0, 2.53, 17.71], [0.0, 2.52, 7.21], [1.26, 3.78, 8.93], [0.0, 2.52, 10.71], [1.26, 3.79, 12.46], [-0.01, 2.53, 14.22], [1.29, 3.78, 15.96], [-0.01, 2.57, 17.71], [0.0, 5.05, 7.21], [-1.26, 1.26, 8.93], [0.0, 5.05, 10.71], [-1.26, 1.26, 12.46], [0.01, 5.04, 14.22], [-1.26, 1.26, 15.98], [0.0, 5.0, 17.71], [-2.51, 5.04, 30.92], [0.01, 3.78, 31.19], [1.91, 4.41, 28.9], [0.64, 1.89, 28.9], [-2.51, 5.04, 28.8], [-2.51, 5.04, 26.67], [0.01, 3.78, 26.67], [1.85, 4.39, 24.5], [0.66, 1.84, 24.5], [-2.51, 5.04, 24.45], [-2.51, 5.05, 22.24], [0.01, 3.78, 22.32], [1.4, 4.27, 19.86], [-4.26, 3.93, 19.86], [-2.52, 5.05, 20.08], [-1.25, 1.26, 30.92], [-3.77, 2.52, 31.19], [-1.88, 3.15, 28.9], [-0.62, 5.67, 28.9], [-1.25, 1.26, 28.8], [-1.25, 1.26, 26.67], [-3.77, 2.52, 26.67], [-1.83, 3.17, 24.5], [-0.64, 5.73, 24.5], [-1.25, 1.26, 24.49], [-1.25, 1.26, 22.31], [-3.77, 2.53, 22.32], [-1.4, 3.3, 19.87], [-0.78, 6.17, 19.86], [-1.26, 1.26, 20.3]], "relaxed_positions_A": [[-2.52, 2.52, 7.21], [-1.26, 3.78, 8.93], [-2.52, 2.52, 10.71], [-1.26, 3.79, 12.46], [-2.53, 2.51, 14.25], [-1.3, 3.8, 16.01], [-2.57, 2.51, 17.75], [-2.52, 5.05, 7.21], [-1.26, 6.31, 8.93], [-2.52, 5.05, 10.71], [-1.26, 6.31, 12.46], [-2.52, 5.05, 14.21], [-1.27, 6.27, 16.01], [-2.52, 5.05, 17.93], [-2.52, 7.57, 7.21], [-3.79, 3.78, 8.93], [-5.05, 2.52, 10.71], [-3.79, 3.79, 12.46], [-5.04, 2.53, 14.25], [-3.77, 3.82, 16.01], [-5.0, 2.54, 17.75], [0.0, 2.52, 7.21], [1.26, 3.78, 8.93], [0.0, 2.52, 10.71], [1.26, 3.79, 12.46], [-0.01, 2.53, 14.25], [1.3, 3.77, 16.01], [-0.01, 2.57, 17.75], [0.0, 5.05, 7.21], [-1.26, 1.26, 8.93], [0.0, 5.05, 10.71], [-1.26, 1.26, 12.46], [0.01, 5.04, 14.25], [-1.26, 1.26, 16.03], [0.02, 5.0, 17.75], [-2.52, 5.05, 30.97], [0.0, 3.78, 31.24], [1.9, 4.41, 28.95], [0.63, 1.89, 28.96], [-2.52, 5.05, 28.85], [-2.52, 5.05, 26.73], [0.01, 3.78, 26.72], [1.75, 4.36, 24.52], [0.69, 1.74, 24.52], [-2.52, 5.05, 24.5], [-2.52, 5.05, 22.25], [0.01, 3.78, 22.36], [1.4, 4.26, 19.92], [-4.26, 3.92, 19.92], [-2.52, 5.05, 20.04], [-1.26, 1.26, 30.97], [-3.78, 2.52, 31.24], [-1.89, 3.15, 28.95], [-0.63, 5.68, 28.96], [-1.26, 1.26, 28.85], [-1.26, 1.26, 26.73], [-3.78, 2.52, 26.72], [-1.73, 3.21, 24.52], [-0.68, 5.83, 24.52], [-1.26, 1.26, 24.55], [-1.26, 1.26, 22.36], [-3.78, 2.52, 22.36], [-1.39, 3.3, 19.93], [-0.78, 6.17, 19.92], [-1.26, 1.26, 20.34]], "largest_force_eV_per_A": 0.031}, "run_times": ["structure search with the learned potential PET-MAD and D3 (65 atoms): 131 s on 16 vCPUs (AMD EPYC).", "r²SCAN+rVV10 relaxation of a slab in our DFT code, 5 runs (30 to 65 atoms): 37 to 189 s each on 16 vCPUs (AMD EPYC, Intel Xeon).", "r²SCAN+rVV10 single point of a slab in our DFT code, 5 runs (30 to 65 atoms): 16 to 184 s each on 16 vCPUs (AMD EPYC)."]}